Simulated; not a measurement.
{"subject": "Diffusion of one Zn adatom on V(110)", "series": ["Adatoms on V(110), in which the adatom changes", "Zn adatoms on metals' bcc (110) faces, in which the substrate's metal changes"], "substrate": "The cell has V₆₄ and one adatom, in 10.25 × 10.25 Å at 109°, and is 21.7 Å high. It was cut from the bcc crystal (a = 2.959 Å in PBEsol), with close-packed rows along x, and its lowest 32 atoms are held. The clean slab was relaxed in each semilocal method, also from one random shake, which found nothing lower by over 0.02 eV. No other reconstruction was tried, whatever the real face does.", "method": {"PBEsol": "Plane-wave PAW in the DFT code, with a cutoff of 420 eV (the middle of a smooth one), 3 × 3 k-points centred on Γ, Gaussian smearing of 0.15 eV extrapolated to zero, and a dipole correction. Sites and saddles were run without spin, unless a test of each found a lower magnetic state. Each site and saddle is converged to 0.03 eV/Å on DFT's own forces, and each saddle's DFT curvature along its path is negative or nearly zero, unless a doubt says otherwise. Forces had an SCF tolerance of 1e-6 eV an atom, which is looser than the default. Each energy had the default, and the program's search for lower electronic states. In a magnetic slab that search keeps the order of the slab's moments.", "r²SCAN+rVV10": "Converged in the same way at its own lattice constant (+0.6%), with a cutoff of 450 eV. Its points began at PBEsol's, and it had no search of its own for other sites or paths.", "RPBE": "Converged in the same way at its own lattice constant (+2.1%), with a cutoff of 420 eV. Its points began at PBEsol's, and it had no search of its own for other sites or paths.", "search": "The learned potential PET-OMat-S v1.0.0 and then PET-OMAD-S v1.0.0, corrected to this case's 11 PBEsol points, proposed the structures. From 6 unlike places it found 1 site and traced 2 paths between sites, and 2 exchanges with one surface atom, of which DFT followed the lowest if it came within about 0.6 eV of the hops. Every energy here is DFT's, but which sites a saddle joins, and the stability of each point in other directions, rest on that corrected potential. An exchange that DFT didn't follow can still end far below the adatom's lowest site.", "left_out": "The energies have no zero-point or thermal part, and no spin–orbit coupling. The cell is neutral, and the surface has no defects but those named."}, "known_errors": ["Against 87 measured barriers on flat faces, mostly of metals, r²SCAN+rVV10's median error is 26% (0.08 eV), more often too high than too low, which misses our mark of 20%. Between cases that share an adatom or a substrate and differ by over 0.1 eV, it has the right order in 169 of 186 pairs, with a mean error of 47% of the mean difference. The measurements have errors too, and those of different laboratories sometimes differ severalfold. On the 67 that all three have, the median errors are 25% in r²SCAN+rVV10, 26% in PBEsol and 19% in RPBE.", "Against 26 measured adsorption energies of metal atoms, nearly all on metals, r²SCAN+rVV10's median error is 26% (0.53 eV; always guessing the measured median gives 15%), and it binds too strongly in 21. That misses our mark of 10%.", "A harder search from other starts, begun on another potential, was made for 24 random cases of this sort. It changed none of 31 barriers by over 0.03 eV, and 2 more had a value in only one of the searches. Rearranged structures are only met by chance, and it met one over 0.1 eV below the usual search's lowest in 1 of those cases. In one its lowest site was 1.6 eV (20%) higher.", "In 15 random cases on flat metals, two more layers with a finer k-mesh and more vacuum changed barriers by a mean of 0.01 eV (2% of their mean size) and at most 0.03 eV, and adsorption energies by a mean of 0.04 eV (1% or less of their mean size) and at most 0.14 eV. In 1 case the larger cell gave no barrier. In one more the two cells' lowest sites were unlike structures, 2.8 eV apart.", "In 11 random cases on flat metals, a wider cell changed barriers by a mean of 0.01 eV (3% of their mean size) and at most 0.07 eV, and adsorption energies by a mean of 0.04 eV (1% of their mean size) and at most 0.11 eV. In one more the two cells' lowest sites were unlike structures, 1.1 eV apart."], "meanings": "An adsorption energy is from the clean slab and the free atom, and is negative where the atom binds. A barrier for hopping is the highest saddle on the lowest route that was found from the adatom's lowest site to a copy of it, less that site's energy. A structure counts as rearranged, and not as a site, if an atom of the slab has left its place, or if the adatom lies over 2 Å below where it would touch the slab from above (by covalent radii).", "doubts": ["Some of these results are doubtful; see the notes after them."], "energies_eV": {"barrier for hopping, in the easiest direction": {"PBEsol": 0.059, "r²SCAN+rVV10": 0.11, "RPBE": 0.051}, "adsorption energy": {"PBEsol": -1.772, "r²SCAN+rVV10": -1.868, "RPBE": -1.164}}, "agreement_between_methods": ["The barrier for hopping spans 0.059 eV among these 3 methods, or 80% of their mean size.", "The adsorption energy spans 0.704 eV among these 3 methods, or 44% of their mean size.", "They agree on the sign of each energy that more than one of them gives."], "rates_per_second": {"about": "At 25, 100, 250 and 400 °C, for crossing one copy of that saddle from the site that its barrier counts from, by transition-state theory with no tunnelling or recrossing. Every method takes PBEsol's prefactors, which treat the adatom alone, on a held slab, as a quantum harmonic oscillator. The prefactors haven't been checked against measurements, and an error of 0.1 eV in a barrier changes a rate 49-fold at 25 °C and 5.6-fold at 400 °C.", "hopping, in the easiest direction": {"prefactor": "8.7e11, 8.7e11, 8.7e11, 8.7e11 (from vibrations of 0.8, 2.5 and 4.7 THz at the site, and 2.4 and 4.9 THz across the saddle)", "note": "The barrier is under 3 kT from 25 °C in PBEsol and RPBE, and from 250 °C in r²SCAN+rVV10. The motion is then no longer by separate hops, and the rate is only a scale.", "PBEsol": "8.7e10, 1.4e11, 2.3e11, 3.1e11", "r²SCAN+rVV10": "1.2e10, 2.8e10, 7.6e10, 1.3e11", "RPBE": "1.2e11, 1.8e11, 2.8e11, 3.6e11", "fastest_over_slowest": "9.9, 6.3, 3.7, 2.8"}}, "routes_in_PBEsol": {"barrier for hopping, in the easiest direction": "Routes of this height span the whole plane. On the corrected potential one of them has 1 move, of 2.6 Å, and advances by (0.8, -2.4) Å."}, "sites_and_saddles_in_PBEsol": {"lowest site": {"place": "a long bridge (the lattice's own site)", "nearest_neighbours_A": "2 V at 2.53, 2 V at 2.85", "height_over_the_clean_slab's_outermost_atom_A": 2.0, "most_displaced_atom_of_the_slab": "V, by 0.05 Å", "adatom's_Bader_charge_e": -0.19, "adatom's_Hirshfeld_moment_muB": 0.0, "change_in_the_work_function_eV": -0.35, "atoms_around_the_adatom_A": "Zn 0.00 0.00 0.00; V -0.88 -1.25 -2.02; V 0.89 1.24 -2.02; V -1.69 1.19 -1.96; V 1.69 -1.20 -1.96; V 0.01 0.00 -3.97; V -3.39 -1.20 -1.97; V 0.00 3.60 -1.97; V 0.00 -3.60 -1.97; V 3.40 1.20 -1.97"}, "saddle of the hop": {"energy_over_the_lowest_site_eV": 0.059, "place": "a short bridge", "nearest_neighbours_A": "2 V at 2.50", "height_over_the_clean_slab's_outermost_atom_A": 2.02, "most_displaced_atom_of_the_slab": "V, by 0.12 Å", "adatom's_Bader_charge_e": -0.18, "adatom's_Hirshfeld_moment_muB": 0.0, "change_in_the_work_function_eV": -0.38, "adatom's_rough_share_of_the_motion_along_the_path": 0.98, "atoms_around_the_adatom_A": "Zn 0.00 0.00 0.00; V 0.50 -1.27 -2.09; V -0.51 1.27 -2.09; V 2.09 1.16 -1.94; V -2.10 -1.16 -1.94; V 3.02 -1.21 -1.98; V -3.03 1.21 -1.98; V 1.29 0.00 -3.99"}}, "clean_surface": {"work_function_eV": {"PBEsol": 4.88, "r²SCAN+rVV10": 4.93, "RPBE": 4.61}, "top_layer's_d_band_centre_from_the_Fermi_level_eV": {"PBEsol": {"V": 0.76}}, "largest_Hirshfeld_moment_of_an_atom_muB": {"PBEsol": 0.0, "r²SCAN+rVV10": 1.69, "RPBE": 0.61}}, "free_atom": {"moment_muB": {"PBEsol": 0.0, "r²SCAN+rVV10": 0.0, "RPBE": 0.0}}, "notes_on_the_results": {"doubts": ["For the lowest site, the program warned in RPBE that it couldn't confirm the electronic state as the lowest.", "The clean slab is magnetic in r²SCAN+rVV10 (up to 1.69 μB on an atom) and RPBE (up to 0.61 μB on an atom), but not in PBEsol. That magnetism may be an error of the functional, which its values then carry."]}, "run_times": ["r²SCAN+rVV10 relaxation of a bulk metal in the DFT code (1 atoms): 10 s on 8 vCPUs (AMD EPYC).", "r²SCAN+rVV10 relaxation of a clean slab (64 atoms): 3,314 s on 16 vCPUs (AMD EPYC).", "PBEsol relaxation of a bulk metal in the DFT code (1 atoms): 11 s on 8 vCPUs (AMD EPYC).", "PBEsol relaxation of a clean slab, 2 runs (64 atoms): 143 to 254 s each on 16 vCPUs (AMD EPYC).", "search for sites and paths on the learned potential PET-OMat-S v1.0.0 (65 atoms): 280 s on 8 vCPUs (AMD EPYC).", "PBEsol single points that steer the search in the DFT code, 2 runs (65 atoms): 12 to 15 s each on one H100.", "search for sites and paths on the learned potential PET-OMAD-S v1.0.0, corrected to the DFT points so far, 2 runs (65 atoms): 100 to 196 s each on 8 vCPUs (Intel Xeon).", "PBEsol points that settle a minimum, and its search for lower states, in the DFT code (65 atoms): 43 s on one H100.", "PBEsol points that settle a saddle, and its search for lower states, in the DFT code (65 atoms): 31 s on one H100.", "PBEsol single point of a clean slab, with the search for lower states, in the DFT code (64 atoms): 211 s on 16 vCPUs (AMD EPYC).", "PBEsol states of a free atom in the DFT code (1 atoms): 11 s on 8 vCPUs (AMD EPYC).", "PBEsol single points for the adatom's vibrations in the DFT code, 2 runs (65 atoms): 19 to 24 s each on one H100.", "r²SCAN+rVV10 single point of a clean slab, with the search for lower states, in the DFT code (64 atoms): 367 s on 16 vCPUs (AMD EPYC).", "r²SCAN+rVV10 states of a free atom in the DFT code (1 atoms): 23 s on 8 vCPUs (AMD EPYC).", "r²SCAN+rVV10 points that settle a minimum, and its search for lower states, in the DFT code (65 atoms): 42 s on one H100.", "r²SCAN+rVV10 points that settle a saddle, and its search for lower states, in the DFT code (65 atoms): 49 s on one H100.", "RPBE relaxation of a bulk metal in the DFT code (1 atoms): 10 s on 8 vCPUs (AMD EPYC).", "RPBE relaxation of a clean slab, 2 runs (64 atoms): 353 to 383 s each on 16 vCPUs (AMD EPYC).", "RPBE single point of a clean slab, with the search for lower states, in the DFT code (64 atoms): 347 s on 16 vCPUs (AMD EPYC).", "RPBE states of a free atom in the DFT code (1 atoms): 7 s on 8 vCPUs (AMD EPYC).", "RPBE points that settle a minimum, and its search for lower states, in the DFT code (65 atoms): 95 s on one H100.", "RPBE points that settle a saddle, and its search for lower states, in the DFT code (65 atoms): 41 s on one H100."]}